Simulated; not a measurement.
{"formula": "Pd4AgZn15", "space_group": "P4/mmm", "property": "optical response and colour of a metal", "method": {"name": "r²SCAN", "program": "dft", "known_error": "In our tests on 21 metals, its reflectance near 633 nm missed the measured one by 4 percentage points in the median, but by 19 to 28 in copper, TiN and AuAl₂, and in an earlier test by 38 in VN."}, "notes": ["The spectrum is that of independent particles, without local fields or spin–orbit coupling. The free electrons' damping isn't calculated, but taken as 0.1 eV. The transitions between bands are smeared by 0.1 eV, and their lifetimes, which would smooth peaks and dips, are left out.", "A reflectance is a flat surface's at normal incidence, and the colour is that of its mirror reflection in daylight. They and ε are means over polarisations. The film is free-standing and has that mean ε, and the sunlight is AM1.5G. The sphere is far smaller than the wavelength, and a value for a range is a mean over photon energy.", "The lowest plasmon is taken as the first energy at which ε₁ rises through zero with an ε₂ under 2, or under 5 if that zero is sharp. The strongest peak of energy loss can lie far higher. Over 8 eV ε₁ often grazes zero, so the plasmon can be many eV wide, and another zero could have counted. Its energy hasn't been tested against measurement."], "values": {"unscreened_plasma_energy_of_free_electrons_eV": 7.86, "least_unscreened_plasma_energy_over_polarisations_eV": 7.22, "polarisation_of_plasmon_and_onset": "across c", "lowest_plasmon_eV": 13.2, "interband_onset_eV": null, "reflectance_percent": {"450 nm": 60, "550 nm": 67, "633 nm": 70, "650 nm": 71}, "permittivity_at_633_nm": {"ε1": -12, "ε2": 13}, "interband_ε2": {"0.5 eV": 62, "0.75 eV": 26, "1 eV": 9.3, "1.25 eV": 4.3, "1.5 eV": 4.6, "2 eV": 12, "3 eV": 8.6, "5 eV": 6.2}, "plasmonic_quality_−ε1/ε2_at_633_nm": 0.97, "colour_CIELAB": {"L*": 86, "a*": -1, "b*": 6, "C*": 6}, "sunlight_absorbed_by_an_opaque_piece_percent": 21, "daylight_through_a_10_nm_film_percent": 30, "width_of_hyperbolic_range_eV": 0.0, "absorption_of_a_small_sphere_in_water_um2_per_um3": {"400 to 700 nm": 21, "700 to 1350 nm": 2.2}, "mean_interband_ε2_from_800_to_2500_nm": 16}, "structure": {"cell": {"a": 3.846, "c": 18.982}, "sites": [["Pd", "2g", 0, 0, 0.2028], ["Pd", "2g", 0, 0, 0.4002], ["Ag", "1a", 0, 0, 0], ["Zn", "1c", 0.5, 0.5, 0], ["Zn", "2e", 0, 0.5, 0.5], ["Zn", "2h", 0.5, 0.5, 0.203], ["Zn", "2h", 0.5, 0.5, 0.4015], ["Zn", "4i", 0, 0.5, 0.1041], ["Zn", "4i", 0, 0.5, 0.302]], "relaxed_in": "r²SCAN", "starting_structure": "a calculated one from the Alexandria database"}, "ground_state": {"method": "r²SCAN", "program": "dft", "energy_above_hull_meV_per_atom": 29, "magnetic_order": "none"}, "notes_on_the_results": {"notes": ["The free electrons' plasma energy is 7.86 eV (8.2 across c and 7.2 along c). The plasmon is given for light polarised across c, where the crystal conducts best. With the transitions between bands, the lowest plasmon lies at 13.20 eV, where that polarisation's ε₁ rises through zero and ε₂, with the free electrons' part, is 1.3.", "Up to 8 eV, the mean ε₂ of the transitions between bands has a local peak of 12 at 2.0 eV. For light polarised across c, the ε₂ of the transitions between bands is already over 1 at 0.3 eV, the lowest energy that is looked at, so no onset is given. A clear window, in which it stays under 1 just above the plasmon, is looked for only where the plasmon lies under 5 eV.", "The absorption of a small sphere of it in water has no strong, clear peak between 0.5 and 5 eV, but rises to 86 μm² per μm³ by 5 eV. The sphere's plasmon needs ε₁ near −3.5 and a small ε₂."]}, "run_times": {"this_property": ["r²SCAN single point with independent-particle optics (20 atoms, 256 k-points, 128-point k-mesh for the optics, 247 bands, k·p interpolation between the k-points): 5.3 min on 4 vCPUs (Intel Xeon)."]}}